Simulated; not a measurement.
{"formula": "V2Ir3Al", "space_group": "P4/mmm", "property": "Mössbauer parameters", "of": {"nucleus": "193Ir"}, "method": {"name": "r²SCAN", "program": "dft", "known_error": "These runs use the DFT code's usual PAW data, as the ground state did."}, "notes": ["The hyperfine field rests on the calculated magnetic order, leaves out its orbital and dipolar parts, which can be as large, and isn't given as a value. It has hardly been tested at this nucleus, and may be several times off.", "Spin–orbit coupling is left out, which can move the gradients at and beside Ir. In our tests it moved some heavy elements' by next to nothing, and Bi's in Bi₂Se₃ by over half.", "The gradients are those of the magnetic state, whose order, uneven filling of the orbitals or slight distortion can give a site a gradient or an asymmetry that the structure's symmetry forbids.", "A range runs over a site's atoms, which the magnetic state makes differ.", "The remaining notes are on the crystal's structure and ground state.", "r²SCAN can give a metal moments that are too large, or that the real one lacks, and can choose the wrong order."], "caution": "The crystal's structure or ground state is in some doubt; see the notes after the results.", "values": {"sites": {"Ir1": {"isomer_shift_mm_per_s": {"from": 1.09, "to": 1.24}, "quadrupole_splitting_mm_per_s": {"from": 1.1, "to": 1.34}, "Vzz_1e21_V_per_m2": {"from": 7.04, "to": 8.69}, "asymmetry": {"from": 0.07, "to": 0.29}, "Vzz_axis": "along c", "contact_hyperfine_field_T": null}, "Ir2": {"isomer_shift_mm_per_s": 0.72, "quadrupole_splitting_mm_per_s": {"from": 2.57, "to": 2.9}, "Vzz_1e21_V_per_m2": {"from": 16.7, "to": 18.8}, "asymmetry": {"from": 0.03, "to": 0.07}, "Vzz_axis": "along c", "contact_hyperfine_field_T": null}}, "mean_isomer_shift_mm_per_s": 0.87}, "structure": {"cell": {"a": 2.812, "c": 10.373}, "sites": [["V", "2g", 0, 0, 0.1723], ["Ir", "1c", 0.5, 0.5, 0], ["Ir", "2h", 0.5, 0.5, 0.3395], ["Al", "1b", 0, 0, 0.5]], "relaxed_in": "r²SCAN", "starting_structure": "a calculated one from the Alexandria database"}, "ground_state": {"method": "r²SCAN", "program": "dft", "energy_above_hull_meV_per_atom": 27, "magnetic_order": "antiferromagnetic"}, "notes_on_the_results": {"notes": ["The parameters are for atoms at rest. Velocities are for the γ ray of 73 keV. The splitting has the sign of eQVzz, for the ground level's tabulated quadrupole moment Q of +751 mb (Stone, IAEA, INDC(NDS)-0833, 2021). A site's number counts its element's sites in the structure's order.", "At Ir1 the calculation gives a contact hyperfine field of size 0.0 to 36.3 T.", "At Ir2 the calculation gives a contact hyperfine field of size 0.0 to 21.9 T.", "By Löwdin's projections in the DFT code, Ir1's d orbitals hold 7.96 electrons, and dxy + dx²−y² − (dxz + dyz)/2 − dz² is −0.09, with z along the axis of Vzz; Ir2's d orbitals hold 8.07 electrons, and dxy + dx²−y² − (dxz + dyz)/2 − dz² is −0.07, with z along the axis of Vzz. These counts move charge from anions to cations, so they compare only between sites with like neighbours, and to about 0.03 electron. A positive imbalance makes Vzz more positive, but uneven p orbitals, which aren't counted, often outweigh it.", "The isomer shift is against Ir metal, from the density at the nucleus by a straight line that is fitted to the measured shifts of 7 sites. So few sites make the known error itself unsure, and five of them are complex ions, which we calculated in salts of our own choice.", "The remaining notes are on the crystal's structure and ground state.", "In its magnetic order, a distortion shifts atoms by up to 0.02 Å, which is averaged out in the structure that is given."]}, "run_times": {"this_property": ["r²SCAN single point with electric field gradients (24 atoms, 650 k-points, spin-polarised): 3.7 min on 16 vCPUs (Intel Xeon).", "r²SCAN single point with electric field gradients on a coarser k-mesh as a check (24 atoms, 288 k-points, spin-polarised): 84 s on 16 vCPUs (Intel Xeon).", "r²SCAN single point (24 atoms, 512 k-points, spin-polarised): 2.5 min on 16 vCPUs (AMD EPYC).", "Together these used 2.0 vCPU-hours."]}}